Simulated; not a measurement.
{"formula": "Sr2ZrNbO6", "space_group": "P4/mmm", "property": "a calculation that gave no result", "of": {"calculation": "magnetocrystalline anisotropy", "settings": {"functional": "r2SCAN", "self-consistent": false}}, "method": {"name": "magnetocrystalline anisotropy, for the crystal as relaxed in r²SCAN", "program": "dft"}, "notes": ["The remaining notes are on the crystal's structure and ground state.", "Without a U, r²SCAN can turn an insulating oxide or halide with moments into a metal.", "r²SCAN can give a metal moments that are too large, or that the real one lacks, and can choose the wrong order."], "structure": {"cell": {"a": 4.092, "c": 8.201}, "sites": [["Sr", "2g", 0, 0, 0.2533], ["Zr", "1c", 0.5, 0.5, 0], ["Nb", "1d", 0.5, 0.5, 0.5], ["O", "2e", 0, 0.5, 0.5], ["O", "2f", 0, 0.5, 0], ["O", "2h", 0.5, 0.5, 0.2546]], "relaxed_in": "r²SCAN", "starting_structure": "a calculated one from the Alexandria database"}, "ground_state": {"method": "r²SCAN", "program": "dft", "energy_above_hull_meV_per_atom": 47, "magnetic_order": "antiferromagnetic"}, "notes_on_the_results": {"notes": ["The anisotropy is not settled, since the spins' response to spin–orbit coupling could not be solved."]}, "run_times": {"this_calculation": ["r²SCAN single point with force-theorem magnetic anisotropy, stopped by an error (20 atoms, 243 k-points, spin-polarised): 42 s on 16 vCPUs (Intel Xeon)."]}}